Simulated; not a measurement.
{"formula": "Cu3VSe2S2", "space_group": "Cmm2", "property": "lattice thermal conductivity", "of": {"temperature_K": 600}, "method": {"name": "the phonons' Boltzmann equation with three-phonon, four-phonon and isotope scattering, and wave-like tunnelling between branches, on forces from r²SCAN", "program": "The DFT code, phono3py 4.13 and FourPhonon 1.3, with our own scripts for the force constants", "known_error": "In our test of r²SCAN near 300 K on 44 crystals that are bonded in three dimensions, it lay typically 13% above single crystals' measured values and 50% above polycrystals', and one in ten was off by a factor of 2."}, "notes": ["Se and S are ordered here on sites with like surroundings, over which a real sample may mix them at random. The conductivity is the ordered model's. Scattering by disorder is left out, so the disordered alloy's may be several times lower, above all where it mixes unlike masses.", "The conductivity is a mean over directions, for the perfect lattice as it is at 0 K, whether or not that survives to this temperature.", "The force constants were fitted to the forces in 178 randomly displaced supercells, with Born charges found by perturbation theory with r²SCAN.", "The strongest bonds set the cubic forces' share, which says little of a loosely held atom.", "The carriers' medians are weighted by the heat that each mode carries, and that of the free path needn't be the product of the other two. These medians follow whichever modes still carry the heat, so more scattering can raise them.", "Branches are counted from the lowest at each wavevector.", "The phonons' mesh has 1,386 wavevectors, and a listed mode's share of the heat is that of all its equivalent wavevectors together. The modes nearest Γ also stand for the longer waves that the mesh misses, so their shares, and those of the lowest frequencies, depend on the mesh. The four-phonon rates are sampled at random, so the lifetime and share of a mode that is scattered mostly that way can be far off.", "Tunnelling between branches is in the conductivity, and is left out of the shares of the heat and of the medians.", "An element's sites are numbered in the order in which the structure lists them.", "Wavevectors q are in the reciprocal axes of the conventional cell.", "The remaining notes are on the crystal's structure and ground state.", "r²SCAN puts Cu's and Ag's filled d levels too high, so such a compound's gap is typically 0.6 to 1.1 eV too narrow, and can close."], "structure": {"cell": {"a": 7.615, "b": 7.886, "c": 5.475}, "sites": [["Cu", "2a", 0, 0, 0], ["Cu", "4c", 0.25, 0.25, 0.4821], ["V", "2a", 0, 0, 0.4928], ["Se", "4d", 0.2524, 0, 0.7372], ["S", "4e", 0, 0.2274, 0.258]], "relaxed_in": "r²SCAN", "starting_structure": "a calculated one from the Materials Project"}, "values": {"conductivity_W_per_m_K": 3.7, "conductivity_by_axis_W_per_m_K": {"a": 3.8, "b": 3.7, "c": 3.6}, "isotopically_pure_conductivity_W_per_m_K": 3.7, "conductivity_in_100_nm_grains_W_per_m_K": 2.3, "conductivity_by_axis_within_one_100_nm_grain_W_per_m_K": {"a": 2.3, "b": 2.3, "c": 2.2}, "frequency_below_which_heat_is_carried_in_100_nm_grains_cm-1": {"50%": 49, "90%": 78}, "percent_of_heat_by_the_lowest_three_branches_in_100_nm_grains": 89, "lattice_thermal_diffusivity_mm2_per_s": 1.9, "isochoric_heat_capacity_MJ_per_m3_K": 1.96, "heat_carriers": {"median_free_path_nm": 50, "median_speed_km_per_s": 2.1, "median_lifetime_ps": 20, "percent_of_heat_capacity_that_carries_half_the_heat": 0.82}, "frequency_below_which_heat_is_carried_cm-1": {"50%": 41, "90%": 71}, "percent_of_heat_by_frequency_cm-1": {"0 to 20": 14, "20 to 30": 19, "30 to 40": 16, "40 to 50": 18, "50 to 60": 12, "60 to 70": 11, "70 to 80": 5, "80 to 90": 3, "over 90": 3}, "percent_of_heat_by_branch": {"1": 30, "2": 30, "3": 33, "4": 3, "5": 2, "6": 1, "7 to 24": 1}, "modes_that_carry_the_most_heat": [{"branch": 3, "at": "q = (1/9, 0, 0)", "equivalent_wavevectors": 2, "frequency_cm-1": 20, "speed_km_per_s": 4.0, "lifetime_ps": 95, "percent_of_heat": 2.5}, {"branch": 1, "at": "q = (1/9, 1/7, 1/11)", "equivalent_wavevectors": 8, "frequency_cm-1": 21, "speed_km_per_s": 2.1, "lifetime_ps": 90, "percent_of_heat": 2.4}, {"branch": 3, "at": "q = (0, 0, 1/11)", "equivalent_wavevectors": 2, "frequency_cm-1": 24, "speed_km_per_s": 4.2, "lifetime_ps": 68, "percent_of_heat": 2.3}, {"branch": 3, "at": "q = (1/9, 1/7, 1/11)", "equivalent_wavevectors": 8, "frequency_cm-1": 37, "speed_km_per_s": 3.7, "lifetime_ps": 27, "percent_of_heat": 2.1}, {"branch": 1, "at": "q = (1/9, 0, 0)", "equivalent_wavevectors": 2, "frequency_cm-1": 10, "speed_km_per_s": 2.1, "lifetime_ps": 270, "percent_of_heat": 1.9}, {"branch": 3, "at": "q = (0, 1/7, 0)", "equivalent_wavevectors": 2, "frequency_cm-1": 24, "speed_km_per_s": 3.9, "lifetime_ps": 55, "percent_of_heat": 1.7}, {"branch": 2, "at": "q = (1/9, 0, 1/11)", "equivalent_wavevectors": 4, "frequency_cm-1": 19, "speed_km_per_s": 2.5, "lifetime_ps": 85, "percent_of_heat": 1.7}, {"branch": 2, "at": "q = (1/9, 1/7, 1/11)", "equivalent_wavevectors": 8, "frequency_cm-1": 25, "speed_km_per_s": 2.6, "lifetime_ps": 38, "percent_of_heat": 1.5}], "heat_capacity_weighted_anharmonic_linewidth_percent_of_frequency": 3.8, "that_linewidth_without_four_phonon_scattering_percent": 1.5, "cubic_forces_at_classical_thermal_displacements_percent_of_harmonic": 28, "four_phonon_percent_of_heat_carrying_phonons_scattering": 22, "tunnelling_percent_of_conductivity": 2}, "ground_state": {"method": "r²SCAN", "program": "dft", "energy_above_hull_meV_per_atom": 0, "magnetic_order": "none"}, "notes_on_the_results": {"notes": ["The conductivity would be 33% higher without four-phonon scattering, and 1% lower in the relaxation-time approximation.", "Our own correction for the longest sound waves, which phono3py's mesh samples poorly, gives 12% of the conductivity.", "The grains' walls are taken to scatter every phonon. The conductivity in grains includes 0.08 W/(m K) of tunnelling, which was calculated again with the walls' scattering added to the modes' widths. The values by axis within one grain include tunnelling.", "By the fitted force constants, the lowest optical mode at Γ is 81 cm⁻¹, with 64% of its kinetic energy on Cu (38% on Cu2 and 26% on Cu1) and 31% on Se; and the lowest mode of the waves that double the cell, at q = (0, 0, 1/2), is 42 cm⁻¹, moving the atoms mostly along b, with 42% of its kinetic energy on Cu (40% on Cu2) and 42% on Se. A mode can be low because its atoms are heavy, so these shares needn't show which atom is held most loosely.", "A separate calculation of its harmonic spectrum, by frozen waves, found no imaginary mode at its own wavevectors."]}, "run_times": {"this_property": ["Drawing of randomly displaced supercells: 1 s on 4 vCPUs (AMD EPYC).", "r²SCAN single point, 78 runs: from 11 s (40 atoms, 9 k-points) to 22 s (40 atoms, 18 k-points) on 16 vCPUs (AMD EPYC), summing to 18 min.", "r²SCAN single point, 104 runs: from 16 s (24 atoms, 9 k-points) to 44 s (40 atoms, 2×2×2 k-mesh) on 4 vCPUs (AMD EPYC), summing to 54 min.", "r²SCAN DFPT permittivity and Born charges with their ground state (8 atoms, 128 k-points, further k-points of its own for the field's response): 16 s on 16 vCPUs (AMD EPYC).", "phono3py and FourPhonon, phonon Boltzmann transport with three-phonon scattering and randomly sampled four-phonon processes, after a fit of force constants to given forces (8 atoms, 1,386 three-phonon q-points): 3.1 min on 16 vCPUs (AMD EPYC).", "Together these used 9.4 vCPU-hours."]}}